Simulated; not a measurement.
{"formula": "Sb2TeSe2", "space_group": "R3m", "property": "doping limits", "method": {"name": "r²SCAN+rVV10 supercells of the charged native defects, at one k-point, corrected for their size, and set against HSE06's band edges", "program": "VASP 6.6.1, with our DFT code for the band edges and the permittivity, and pydefect 0.10.1 for the correction", "known_error": "Where two crystals' limits differed by 0.75 eV or more, the one with the lower value had reached the higher measured carrier density in 26 of 26 p-type pairs, mostly against three oxides, and 36 of 47 n-type ones, and in wide gaps the limits can be too hopeful by 0.7 eV or more."}, "notes": ["The limits are from vacancies of Sb, Te and Se; interstitial Sb, Te and Se; the antisites Se on Sb, Te on Sb, Sb on Se and Sb on Te. Net charges are in brackets, with any spin. With its electrons paired, each is taken at its usual charges. Unpaired electrons are tried where one of those states has a level for them. A listed state needn't be the defect's stable one anywhere in the gap, and at a high charge may include carriers that the host traps beside it. The supercell has 50 atoms, and its images lie 10.9 Å apart. There, at one mean-value k-point, away from Γ, VASP relaxed 27 defect structures with PBEsol, and then, with r²SCAN+rVV10, each defect's best at each charge that it held. A relaxation stops, often at its first step in the second functional, once it is predicted to gain under 4 meV more in the first or 8 meV in the second, and that gain is counted. One that runs out of steps may have up to 50 meV left. The size correction (after Kumagai and Oba) uses a static permittivity of 21 to 189 by axis.", "A limit is the Fermi level at which the first of these native defects costs nothing, and says nothing of whether a dopant dissolves or is shallow.", "The remaining notes are on the crystal's structure and ground state.", "The ground state's two gaps alone don't show whether spin–orbit coupling has inverted the bands.", "Without spin–orbit coupling, a narrow gap in r²SCAN+rVV10 of a compound of Sb, Te, Hg or Tl can be too wide as well as too narrow.", "With spin–orbit coupling a gap in r²SCAN+rVV10 is usually too narrow, unless the bands are inverted, so it needn't be nearer the real one than the gap without."], "caution": "Some of these results are doubtful; see the notes after them.", "values": {"host_band_gap_eV": 0.64, "p_type_limit_above_valence_band_eV": -0.25, "n_type_limit_below_conduction_band_eV": 0.24, "growth_for_these_limits": "the best for each doping"}, "structure": {"cell": {"a": 4.116, "c": 29.679}, "sites": [["Sb", "3a", 0, 0, 0], ["Sb", "3a", 0, 0, 0.2097], ["Te", "3a", 0, 0, 0.3928], ["Se", "3a", 0, 0, 0.6041], ["Se", "3a", 0, 0, 0.8258]], "relaxed_in": "r²SCAN+rVV10", "starting_structure": "a calculated one from the Materials Project"}, "ground_state": {"method": "r²SCAN+rVV10", "program": "our DFT code", "energy_above_hull_meV_per_atom": 9, "magnetic_order": "none"}, "notes_on_the_results": {"notes": ["Aligned by the mean electrostatic potential, HSE06's valence-band top lies 0.07 eV below r²SCAN+rVV10's, and its conduction-band bottom 0.03 eV above r²SCAN+rVV10's, whose gap is 0.54 eV with the supercell's settings. These values leave out spin–orbit coupling, which narrows the ground state's gap by 0.33 eV. The chemical potentials are bounded by the crystal's competing phases, calculated in our DFT code with r²SCAN+rVV10 at 0 K. Any lower form of its own formula is ignored. These energies put the crystal 9 meV per atom above its competing phases of other formulas, which is within the functional's error, so it is taken as level with them, which narrows the chemical potentials' range or fixes them.", "p-type limit: −0.25 eV, counted from the valence-band top into the gap, and so inside the band. Only with the Fermi level there would the Se vacancy (2+) and Te on Sb (+) cost nothing. By HSE06's edges that is too near the edge to tell whether p-type doping is hindered. This is with chemical potentials, counted from the elements at 0 K, of −0.35 eV for Sb, −0.01 eV for Te and −0.25 eV for Se, in equilibrium with solid Sb₂Se₃ from the Materials Project and solid Sb₂Te₂Se from the Materials Project.", "In that growth, with the Fermi level at the valence-band top, the formation energies, in the order in which the donors would pin it, are 0.50 eV for the Se vacancy (2+), 0.25 eV for Te on Sb (+), 0.86 eV for interstitial Sb (3+), 1.79 eV for interstitial Sb (5+), 0.85 eV for the Te vacancy (2+) and 1.07 eV for Se on Sb (+). Where a defect costs more at a greater charge, by these energies it never takes that charge with the Fermi level in the gap. Around the Se vacancy (2+), its 3 nearest Sb (at first 2.81 Å away) move about 0.15 Å outwards.", "n-type limit: 0.24 eV, counted from the conduction-band bottom into the gap. With the Fermi level there, the Sb vacancy (3−) costs nothing. By HSE06's edges that is too near the edge to tell whether n-type doping is hindered. This is with chemical potentials, counted from the elements at 0 K, of 0.00 eV for Sb, −0.24 eV for Te and −0.48 eV for Se, in equilibrium with elemental Sb, solid Sb₂Se₃ from the Materials Project and solid Sb₂Te₂Se from the Materials Project.", "In that growth, with the Fermi level at the conduction-band bottom, the formation energies, in the order in which the acceptors would pin it, are −0.72 eV for the Sb vacancy (3−), −0.20 eV for Sb on Te (−), −0.14 eV for Sb on Se (−), 0.82 eV for the Se vacancy (2−), 2.28 eV for interstitial Te (2−), 2.59 eV for interstitial Se (2−) and 2.42 eV for interstitial Te (−, spin 1/2). Around the Sb vacancy (3−), its 6 nearest Se (at first 2.81 to 2.99 Å away) move about 0.05 Å outwards.", "Interstitial Sb (4+) is left out, since it doesn't hold that charge here, and takes electrons from the valence band or from distant atoms. The Te vacancy (2−), the Te vacancy (−) and interstitial Se (−) are left out, since each doesn't hold that charge here, and gives electrons to the conduction band or to distant atoms. Whether a defect holds a charge was tested only in PBEsol or r²SCAN, so a state that is left out might be held with the Fermi level between r²SCAN's band edge and HSE06's. The p-type limit lies beyond r²SCAN's own band edge, so such a state could pin the Fermi level sooner. A hole or an electron in a wide orbital that is made of a band's own states is taken to move with that band's edge from r²SCAN to HSE06. The formation energies above include that change, which is 0.14 eV for interstitial Sb (5+) and 0.06 eV for interstitial Se (2−).", "The remaining notes are on the crystal's structure and ground state.", "Learned potentials relaxed some other structures of this formula and put them higher, and DFT didn't calculate them, so one may still be lower."]}, "run_times": {"this_property": ["Our DFT code, r²SCAN single point, 2 runs (5 atoms): 7 s (100 k-points) and 10 s (338 k-points) on 4 vCPUs (AMD EPYC).", "Our DFT code, r²SCAN single point with band energies, 4 runs (5 atoms): from 7 s (144 k-points, bands at 4 k-points) to 17 s (200 k-points, bands at 104 k-points) on 4 vCPUs (AMD EPYC), summing to 45 s.", "Our DFT code, HSE06 single point with band energies (5 atoms, 121 k-points, bands at 8 k-points): 1.9 min on 16 vCPUs (AMD EPYC).", "Our DFT code, r²SCAN DFPT Γ-point phonons, permittivity and Born charges with their ground state (5 atoms, 338 k-points, 3,267-point k-mesh for the density and further k-points of its own for the field's response): 74 s on 16 vCPUs (AMD EPYC).", "pydefect, finite-size charge corrections, 40 runs: 2 to 5 s each on 4 vCPUs, summing to 1.8 min.", "Its runs, timed or not, include those on the perfect crystal, and any on an element, but not those behind its hull of competing phases."]}}